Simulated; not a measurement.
{"formula": "K2CrO4", "space_group": "Pnma", "property": "the electronic and static permittivities, Born charges and optical vibrations at Γ", "method": {"name": "the dielectric response, starting from the crystal as relaxed in r²SCANh", "program": "our DFT code", "run_in": "r²SCANh", "as_run": ["Our DFT code calculated the response to a field and the vibrations at Γ by perturbation theory in r²SCANh, for the relaxed crystal. The force constants come from a coarser k-mesh than usual, and are corrected by the change that r²SCAN shows between the two."], "by_quantity": ["birefringence: r²SCANh, of the electrons alone, at long wavelengths; in size", "refractive index: r²SCANh, of the electrons alone, at long wavelengths"], "in_general": "Perturbation theory gives the electronic permittivity and, except in most magnets, the Born charges. Where it can't take the ground state's functional, another stands in. Harmonic vibrations give the ions' part. Against measurements, r²SCAN's electronic permittivity was typically 5% off (HSE06's 2%), at worst 31% high or 66% low, and the top frequency 3%. Across 120 crystals, r²SCAN's static permittivity was typically 4% off below 20, and 21% above. Our DFT code gives the electrons' response and force constants. A repeat uses VASP. Our own scripts take slopes where runs give only forces or Berry phases, impose symmetry and sum rules, find the modes, and apply Gonze and Lee's formulas."}, "notes": ["Our DFT code calculated the response to a field and the vibrations at Γ by perturbation theory in r²SCANh, for the relaxed crystal. The force constants come from a coarser k-mesh than usual, and are corrected by the change that r²SCAN shows between the two."], "values": {"electronic_permittivity": 2.64, "static_permittivity": 7.1, "refractive_index": 1.624, "birefringence": 0.018, "lowest_optical_vibration_at_Γ_in_cm⁻¹": 24, "highest_vibration_at_Γ_without_the_longitudinal_shift_in_cm⁻¹": 995, "highest_vibration_at_Γ_with_the_longitudinal_shift_in_cm⁻¹": 1012}, "structure": {"cell": {"a": 7.619, "b": 5.847, "c": 10.333}, "sites": [["K", "4c", 0.0124, 0.25, 0.1983], ["K", "4c", 0.3359, 0.25, 0.9156], ["Cr", "4c", 0.2714, 0.25, 0.5782], ["O", "4c", 0.2002, 0.25, 0.4287], ["O", "4c", 0.4848, 0.25, 0.581], ["O", "8d", 0.1966, 0.0223, 0.6509]], "relaxed_in": "r²SCANh", "starting_structure": "a measured one from the Crystallography Open Database"}, "notes_on_the_results": {"notes": ["Electronic permittivity ε∞, with the ions held: 2.66 along a, 2.65 along b and 2.60 along c, with a mean of 2.64. Well below the gap and above the vibrations, the mean gives a refractive index of 1.624, and the birefringence is 0.018.", "Born charges in e, as means over directions: K1 +1.30, K2 +1.20, Cr +2.88, O1 −1.36 (principal values −2.58, −0.75 and −0.74), O2 −1.31 (principal values −2.68, −0.65 and −0.61), O3 −1.36 (principal values −2.65, −0.74 and −0.69).", "Static permittivity, with the ions free and the cell held: 5.49 along a, 8.40 along b and 7.33 along c, with a mean of 7.07. Of the 4.44 that the ions add to the mean, 0.81 comes from the vibration at 113 cm⁻¹ (kinetic energy 68% K and 23% O), 0.65 from that at 95 cm⁻¹ (75% K and 15% O) and 0.52 from that at 58 cm⁻¹ (91% O). The polar vibrations' mean frequency, weighted by what each adds and taken over inverse squares, is 101 cm⁻¹.", "Optical vibrations at Γ, without the longitudinal shift, run from 24 to 995 cm⁻¹, and number 81. The lowest one's kinetic energy is 56% O, 29% K and 14% Cr, and the highest one's 69% O and 31% Cr. With the field that a long polar wave brings, the highest frequency in any direction is 1012 cm⁻¹."]}, "run_times": {"this_calculation": ["Our DFT code, r²SCANh DFPT Γ-point phonons with their ground state (28 atoms, 12 k-points): 67 min on 32 vCPUs (AMD EPYC).", "Our DFT code, r²SCAN DFPT Γ-point phonons with their ground state, 2 runs (28 atoms): 4.2 min (12 k-points) and 7.1 min (24 k-points) on 16 vCPUs (AMD EPYC).", "Our DFT code, r²SCANh single point (28 atoms, 8 k-points): 86 s on 16 vCPUs (AMD EPYC).", "Our DFT code, r²SCANh DFPT permittivity and Born charges with their ground state (28 atoms, 8 k-points): 12 min on 16 vCPUs (Intel Xeon).", "Together these used 42 vCPU-hours."]}}